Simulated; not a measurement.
{"formula": "Hf5Ti", "space_group": "P-62m", "property": "orbital make-up of the electronic states", "method": {"name": "r²SCAN, with Löwdin's projections of the states", "program": "our DFT code", "known_error": "In our tests on 61 crystals, our DFT code and VASP agreed within 0.05 eV on a centre and 1 point on a share nine times in ten, but another choice of orbitals often changes a share by 10 to 60% of itself, and typically moves a centre by 0.1 eV, or by 0.3 for an early metal's d and 0.7 for a metal's p."}, "notes": ["Our DFT code projects the states on free atoms' orbitals, made orthogonal by Löwdin's method, and our own script averages over energy, so counts and shares are approximate.", "A shell's centre is the mean energy of the middle 80% of its filled states, over all its element's atoms, and its marks are the means around their 10% and 90% points. Its count includes its share of the bonds, so a formally empty shell has one too.", "Energies are from the Fermi level, and states are counted down to −17 eV. A shell may have gaps between its marks, so its centre is a mean and needn't be a level. Weight in a distant band can pull a mark far out, and the centre too.", "Densities of states are of both spins, and are converged to about 5%, except beside narrow peaks and in dips. Those at the Fermi level are averaged over about 0.1 eV, so beside a steep edge they take in its tail.", "The rest of the states lies in shells that aren't named, such as most elements' outer s, or in no orbital, as between the atoms. Most metals' empty p shells aren't projected on, so their neighbours' counts and shares take in part of that weight.", "These states are calculated without spin–orbit coupling, which would split Hf 5d."], "structure": {"cell": {"a": 5.476, "c": 4.974}, "sites": [["Hf", "2c", "1/3", "2/3", 0], ["Hf", "3g", 0.3242, 0, 0.5], ["Ti", "1a", 0, 0, 0]], "relaxed_in": "r²SCAN", "starting_structure": "a calculated one from the Open Quantum Materials Database"}, "values": {"filled_shells": {"Hf 5d": {"electrons_per_atom": 3.1, "centre_eV": -1.78, "lower_mark_eV": -3.4, "upper_mark_eV": -0.5}, "Ti 3d": {"electrons_per_atom": 2.8, "centre_eV": -1.34, "lower_mark_eV": -3.0, "upper_mark_eV": -0.3}}, "states_at_the_fermi_level_per_eV_per_atom": 0.69, "mean_states_per_eV_per_atom_in_ranges_from_the_fermi_level": {"−1.5 to 0 eV": 1.08, "−0.3 to 0 eV": 0.64, "0 to 0.3 eV": 0.89, "0 to 1.5 eV": 1.51}, "shares_at_the_fermi_level_percent": {"Hf 5d": 69, "Ti 3d": 20, "the rest": 11}, "states_at_the_fermi_level_per_eV_per_atom_of_its_element": {"Hf 5d": 0.57, "Ti 3d": 0.84}}, "ground_state": {"method": "r²SCAN", "program": "our DFT code", "energy_above_hull_meV_per_atom": 26, "magnetic_order": "none"}, "notes_on_the_results": {"notes": ["Within 1.5 eV of the Fermi level the density of states, per eV and atom and averaged over about 0.1 eV, is highest (1.79) at +1.05 eV. Within 1.5 eV of the Fermi level it is lowest (0.61) at −0.15 eV."]}, "run_times": {"this_property": ["Our DFT code, r²SCAN single point with density of states (6 atoms, 448 k-points, 2,548-point k-mesh for the density of states): 54 s on 4 vCPUs (AMD EPYC)."]}}